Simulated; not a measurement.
{"formula": "BaInAs", "space_group": "Pnma", "property": "band gap", "method": {"name": "HSE06, without phonons or spin–orbit coupling, but for the values that name the coupling", "program": "dft", "known_error": "In our tests HSE06 closed several narrow gaps, of up to 0.3 eV, and an optical one of 0.75 eV. A zero can also be false where the real crystal has a lower symmetry."}, "notes": ["The change that spin–orbit coupling makes to the gap is from HSE06 made self-consistent with it."], "values": {"band_gap_eV": 0.0, "band_gap_with_spin_orbit_eV": 0.0}, "structure": {"cell": {"a": 7.855, "b": 5.062, "c": 9.541}, "sites": [["Ba", "4c", 0.1338, 0.25, 0.1631], ["In", "4c", 0.4924, 0.25, 0.9243], ["As", "4c", 0.1558, 0.25, 0.8237]], "relaxed_in": "r²SCAN+rVV10", "starting_structure": "a calculated one from the Open Quantum Materials Database"}, "ground_state": {"method": "r²SCAN+rVV10", "program": "dft", "energy_above_hull_meV_per_atom": 0, "band_gap_eV": 0.0, "magnetic_order": "none"}, "notes_on_the_results": {"notes": ["The valence and conduction bands overlap, by at least 0.27 eV.", "With the coupling, the valence and conduction bands overlap, by at least 0.24 eV."]}, "run_times": {"this_property": ["HSE06 single point with band energies (12 atoms, 54 k-points, bands at 6 k-points): 46 s on 16 vCPUs (AMD EPYC).", "r²SCAN+SOC single point with band energies (12 atoms, 90 k-points, with a search for the band edges over many further k-points): 31 s on 16 vCPUs (AMD EPYC).", "HSE06+SOC single point with band energies (12 atoms, 54 k-points, bands at 3 k-points): 2.9 min on 16 vCPUs (AMD EPYC).", "r²SCAN single point (12 atoms, 45 k-points): 10 s on 4 vCPUs (AMD EPYC).", "r²SCAN single point (12 atoms, 240 k-points): 12 s on 16 vCPUs (AMD EPYC).", "r²SCAN single point with band energies, 3 runs (12 atoms, 120 k-points): from 12 s (bands at 28 k-points) to 35 s (bands at 361 k-points) on 16 vCPUs (AMD EPYC), summing to 61 s.", "r²SCAN single point with band energies (12 atoms, 120 k-points, bands at 7 k-points): 19 s on 4 vCPUs (AMD EPYC).", "Together these used 88 vCPU-minutes."]}}